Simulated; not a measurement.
{"formula": "Sb3PoBr7", "space_group": "Cm", "property": "Bader charges", "method": {"name": "r²SCAN+rVV10, with Bader's analysis of the density", "program": "our DFT code", "known_error": "In our tests on over 100 crystals, our DFT code's and VASP's mean charges of an element differed by 0.01 e in the median, and by about 0.3 e at most, in perchlorates, where our DFT code's match a calculation with all the electrons."}, "notes": ["Sites are numbered by element in the order of the structure's list, and are given only where an element's atoms differ by 0.05 e or more.", "A Bader charge is not an oxidation state: in a salt it's usually smaller, and in an alloy it also counts how the atoms share the space.", "Our own script averages the atoms' charges, and gives any maximum of the density on a bond between two like atoms of a non-metal or metalloid to those atoms.", "The values leave out spin–orbit coupling.", "The remaining notes are on the crystal's structure and ground state.", "Nearly all the compounds of Po from which the hull is built are copies of like elements' compounds, so a missing competing phase is likelier than usual.", "Without spin–orbit coupling, the gap in r²SCAN+rVV10 of a compound of Pb, Bi or Po can be far wider than the real one, as it is in PbTe and Bi₂Te₃.", "With spin–orbit coupling a gap in r²SCAN+rVV10 is usually too narrow, so it needn't be nearer the real one than the gap without."], "structure": {"cell": {"a": 12.916, "b": 8.191, "c": 9.655, "beta": 132.51}, "sites": [["Sb", "2a", 0, 0, 0], ["Sb", "4b", 0.2344, 0.2523, 0.5066], ["Po", "2a", 0.9649, 0, 0.6618], ["Br", "2a", -0.0022, 0, 0.3235], ["Br", "2a", 0.4364, 0, 0.6628], ["Br", "2a", 0.5298, 0, 0.3392], ["Br", "4b", 0.1919, 0.2388, 0.1555], ["Br", "4b", 0.2687, 0.2495, 0.8136]], "relaxed_in": "r²SCAN+rVV10", "starting_structure": "a guess, made by putting other elements into another crystal's structure, with its cell estimated from like compounds, by learned potentials and a fit to DFT's volumes"}, "values": {"mean_charges_e": {"Sb": 1.16, "Po": -0.05, "Br": -0.49}, "charges_of_unlike_sites_e": {"Br1": -0.54, "Br2": -0.49, "Br3": -0.48, "Br4": -0.48, "Br5": -0.49}, "mean_basin_volumes_Å3": {"Sb": 22.6, "Po": 40.2, "Br": 38.0}}, "ground_state": {"method": "r²SCAN+rVV10", "program": "our DFT code", "energy_above_hull_meV_per_atom": 36, "magnetic_order": "none"}, "run_times": {"this_property": ["Our DFT code, r²SCAN+rVV10 single point with Bader charges (11 atoms, 108 k-points): 29 s on 16 vCPUs (Intel Xeon)."]}}